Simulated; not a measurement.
{"material": "amorphous Si₅₈B₄₂ oxide", "family": "silicate glasses and oxynitrides", "design": {"base": "Si", "second": "B", "second_percent": 42, "third": null, "third_percent": 0, "fourth": null, "fourth_percent": 0, "nitrogen": 0}, "nominal_atomic_percent": {"B": 15.05, "O": 64.16, "Si": 20.79}, "method": "One cell of this glass, which learned potentials quenched from the melt and DFT then relaxed. One cell's values scatter about the glass's. Springs kept the hot anions from pairing. So fast a quench leaves more disorder than a real glass has, and the composition may really crystallise or unmix. VASP then calculated the cells in r²SCAN+rVV10 at one k-point, without spin. A cell counts as relaxed if no force is over 0.15 eV/Å. A learned potential proposes how the ions follow a strain or a field, and directions in which it slides are pinned. That can leave one cell's modulus a fifth too high. The moduli are Voigt's averages, an upper bound. Neighbours are counted within 1.32 times the cation's usual distance to its three nearest anions, and their means are over the cations. The mean bond length averages each kind of bond's median. The formation energy is from the elements' crystals and molecules, whose runs had their own cutoff and k-meshes, with no correction. The electrons' responses are plain r²SCAN's. The spectrum is of independent electrons on a finer mesh, with the empty bands raised by HSE06's shift. Tauc's line is fitted where α is 30,000 to 200,000 per cm, and no gap is given where it ends well below the cells' lowest transitions. The index is at 633 nm, from ε∞ in a finite field, with that spectrum's dispersion.", "check_against_measurements": {"summary": "Against measurements on dense films and bulk glasses of oxides and oxynitrides, this method's mean error, and its root-mean-square error in a change, were: density 1% low and 5% (45 cases); Young's modulus 18% low and 21% (29 cases); index 1% high and 3% (34 cases); dielectric constant κ 3% low and 37% (76 cases); Tauc gap 13% low and 23% (31 cases, and 1 with no value). Over amorphous materials of all sorts, they were 1% high and 2% for 50 bond lengths, and 1% high and 13% for 53 coordination numbers. No formation energy or thermal conductivity was compared.", "properties": {"density": {"bar": "met", "least_change_taken_as_resolved": "12%"}, "Young's modulus": {"bar": "missed, with an error in a change of 21% (23% among films), against a bar of 11% and 64% for predicting no change", "least_change_taken_as_resolved": "26%"}, "refractive index": {"bar": "missed, with an error in a change of 4.1% among films, against a bar of 3.5% and 19% for predicting no change", "least_change_taken_as_resolved": "7%"}, "dielectric constant κ": {"bar": "missed, with an error in a change of 37% (45% among films), against a bar of 15% and 90% for predicting no change", "least_change_taken_as_resolved": "57%"}, "Tauc gap": {"bar": "missed, with an error in a change of 23%, against a bar of 9% and 39% for predicting no change", "least_change_taken_as_resolved": "26%"}, "mean bond length": {"bar": "missed, with an error in a change of 2.7% among films, against a bar of 2% and 22% for predicting no change", "least_change_taken_as_resolved": "4%"}, "mean coordination number": {"bar": "missed, with an error in a change of 13% (15% among films), against a bar of 10% and 69% for predicting no change", "least_change_taken_as_resolved": "17%"}}}, "atoms_in_the_cell": {"B": 16, "O": 66, "Si": 21}, "density_g_per_cm3": 2.147, "youngs_modulus_gpa": 49.882, "mean_coordination": 3.568, "mean_bond_length_angstrom": 1.526, "formation_energy_ev_per_atom": -2.819, "static_dielectric_constant": 3.745, "refractive_index": 1.477, "tauc_gap_ev": 8.469, "bulk_modulus_gpa": 36.011, "shear_modulus_gpa": 19.652, "electronic_dielectric_constant": 2.16, "hse06_gap_between_levels_at_gamma_ev": 7.597, "failures": [], "structure_from_the_learned_potential": {"cubic_cell_side_angstrom": 11.198, "positions_angstrom": {"B": [[9.865, 4.147, 10.196], [2.752, 4.038, 8.478], [9.394, 4.5, 7.784], [2.342, 3.568, 1.6], [3.282, 8.24, 9.098], [1.494, 3.838, 3.934], [0.547, 9.949, 4.419], [7.822, 9.623, 3.28], [8.253, 0.051, 6.903], [4.406, 7.307, 4.724], [0.553, 9.574, 2.086], [4.104, 9.012, 6.729], [4.604, 9.196, 10.938], [4.213, 7.054, 2.393], [10.268, 10.084, 9.373], [10.389, 6.665, 2.818]], "O": [[7.677, 4.72, 1.788], [10.543, 10.22, 1.952], [6.445, 4.442, 4.102], [10.01, 3.903, 8.853], [1.393, 3.644, 2.581], [4.384, 5.937, 4.781], [2.95, 7.135, 1.901], [5.108, 0.918, 7.918], [4.839, 3.745, 6.07], [7.532, 7.025, 0.394], [0.399, 1.374, 7.085], [2.422, 3.706, 7.204], [2.421, 7.193, 8.935], [1.225, 9.644, 3.26], [0.281, 1.105, 0.75], [2.564, 0.235, 8.123], [0.404, 4.275, 4.629], [8.424, 5.402, 8.021], [5.306, 8.472, 0.679], [7.636, 10.07, 7.23], [9.477, 9.108, 8.829], [9.046, 4.157, 3.946], [7.244, 7.69, 8.167], [3.661, 5.788, 10.827], [5.004, 10.437, 10.556], [4.315, 7.959, 5.912], [7.436, 9.721, 0.061], [1.009, 8.785, 1.071], [7.368, 8.632, 2.452], [1.834, 4.73, 9.231], [8.93, 0.971, 1.281], [6.489, 2.98, 8.876], [7.084, 0.574, 9.644], [9.158, 7.919, 6.456], [7.67, 1.253, 7.21], [9.766, 6.947, 4.008], [0.55, 6.77, 2.699], [8.603, 9.295, 4.335], [3.419, 1.554, 6.006], [7.362, 2.352, 2.897], [10.175, 2.103, 4.979], [9.792, 4.21, 6.521], [4.514, 7.863, 3.486], [9.948, 10.617, 10.582], [6.5, 5.848, 6.318], [7.495, 10.941, 3.141], [3.984, 3.7, 8.977], [3.94, 8.838, 8.081], [4.095, 10.286, 6.257], [0.185, 10.527, 8.709], [8.973, 5.053, 10.695], [3.496, 8.629, 10.396], [5.572, 4.19, 11.099], [0.514, 0.026, 4.857], [2.02, 3.027, 0.395], [5.907, 5.538, 8.855], [10.648, 3.422, 11.047], [6.366, 0.791, 0.994], [1.008, 1.788, 9.55], [5.085, 6.127, 1.863], [11.115, 8.95, 5.095], [1.185, 6.394, 0.056], [3.589, 4.087, 1.747], [9.706, 6.358, 1.691], [2.666, 3.562, 4.558], [9.489, 11.167, 6.339]], "Si": [[7.536, 0.979, 2.103], [7.645, 3.916, 3.184], [6.928, 8.427, 0.908], [2.254, 6.04, 10.084], [7.011, 6.118, 7.828], [3.328, 3.159, 5.969], [6.549, 1.439, 8.388], [0.67, 2.362, 11.012], [6.488, 11.005, 10.912], [1.04, 0.676, 8.394], [1.436, 7.251, 1.42], [10.732, 0.871, 5.83], [9.663, 8.25, 4.964], [10.205, 0.123, 0.808], [5.566, 4.983, 5.323], [10.144, 3.717, 5.039], [4.499, 5.033, 0.793], [3.804, 0.443, 7.103], [8.462, 5.772, 0.855], [8.414, 8.701, 7.676], [5.475, 4.103, 9.466]]}}, "structure_relaxed_by_dft": {"cubic_cell_side_angstrom": 11.204, "positions_angstrom": {"B": [[9.873, 4.142, 10.207], [2.745, 4.028, 8.493], [9.398, 4.502, 7.79], [2.352, 3.579, 1.601], [3.277, 8.239, 9.105], [1.49, 3.864, 3.938], [0.556, 9.959, 4.424], [7.825, 9.617, 3.282], [8.257, 0.058, 6.895], [4.426, 7.326, 4.713], [0.569, 9.578, 2.093], [4.114, 9.008, 6.732], [4.593, 9.208, 10.953], [4.221, 7.075, 2.382], [10.276, 10.082, 9.388], [10.384, 6.668, 2.822]], "O": [[7.675, 4.721, 1.791], [10.557, 10.217, 1.965], [6.446, 4.421, 4.11], [10.009, 3.897, 8.86], [1.401, 3.672, 2.583], [4.408, 5.951, 4.753], [2.95, 7.127, 1.906], [5.108, 0.908, 7.926], [4.826, 3.768, 6.081], [7.52, 7.021, 0.387], [0.389, 1.382, 7.103], [2.415, 3.693, 7.216], [2.41, 7.192, 8.945], [1.243, 9.659, 3.267], [0.286, 1.096, 0.755], [2.563, 0.24, 8.124], [0.397, 4.309, 4.625], [8.42, 5.401, 8.031], [5.296, 8.49, 0.699], [7.646, 10.077, 7.226], [9.476, 9.116, 8.833], [9.049, 4.162, 3.948], [7.243, 7.694, 8.167], [3.668, 5.798, 10.822], [5.0, 10.446, 10.562], [4.349, 7.962, 5.911], [7.43, 9.719, 0.058], [1.022, 8.786, 1.076], [7.367, 8.625, 2.452], [1.83, 4.72, 9.252], [8.938, 0.957, 1.272], [6.483, 2.979, 8.873], [7.089, 0.567, 9.642], [9.162, 7.921, 6.464], [7.666, 1.259, 7.208], [9.771, 6.94, 4.021], [0.541, 6.773, 2.696], [8.606, 9.29, 4.338], [3.427, 1.558, 6.009], [7.388, 2.347, 2.899], [10.207, 2.12, 4.977], [9.789, 4.22, 6.521], [4.516, 7.889, 3.476], [9.957, 10.602, 10.603], [6.509, 5.852, 6.312], [7.511, 10.937, 3.127], [3.98, 3.693, 8.988], [3.938, 8.827, 8.083], [4.083, 10.286, 6.263], [0.185, 10.536, 8.724], [8.983, 5.049, 10.712], [3.492, 8.63, 10.404], [5.579, 4.197, 11.096], [0.529, 0.027, 4.879], [2.029, 3.016, 0.405], [5.898, 5.538, 8.842], [10.664, 3.422, 11.06], [6.374, 0.794, 0.988], [1.015, 1.79, 9.562], [5.098, 6.149, 1.85], [11.113, 8.958, 5.081], [1.185, 6.384, 0.065], [3.597, 4.111, 1.741], [9.69, 6.378, 1.696], [2.655, 3.571, 4.572], [9.491, 11.191, 6.327]], "Si": [[7.547, 0.975, 2.099], [7.651, 3.914, 3.187], [6.921, 8.425, 0.91], [2.249, 6.039, 10.092], [7.012, 6.121, 7.826], [3.322, 3.162, 5.975], [6.549, 1.437, 8.389], [0.677, 2.357, 11.026], [6.488, 11.009, 10.914], [1.038, 0.678, 8.406], [1.438, 7.249, 1.424], [10.744, 0.882, 5.834], [9.665, 8.249, 4.971], [10.218, 0.109, 0.816], [5.57, 4.988, 5.32], [10.152, 3.734, 5.041], [4.51, 5.05, 0.784], [3.804, 0.442, 7.106], [8.458, 5.775, 0.856], [8.415, 8.706, 7.681], [5.471, 4.105, 9.462]]}}, "run_times": ["melt and quench on the learned potential PET-MAD-S 1.6, 6 runs (98 to 103 atoms): 3,128 to 8,775 s each on 4 vCPUs (AMD EPYC, Intel Xeon).", "r²SCAN+rVV10 relaxation in VASP, 6 runs (98 to 103 atoms): 278 to 1,478 s each on 16 vCPUs (AMD EPYC, Intel Xeon).", "r²SCAN response to a field in VASP, 4 runs (98 to 103 atoms): 693 to 1,328 s each on 16 vCPUs (AMD EPYC, Intel Xeon).", "r²SCAN response to a field in VASP (again, by damped steps, as the Born charges had missed their sum rule), 3 runs (98 to 103 atoms): 1,365 to 3,135 s each on 16 vCPUs (AMD EPYC).", "r²SCAN+rVV10 force constants in VASP, 4 runs (98 to 103 atoms): 321 to 475 s each on 16 vCPUs (AMD EPYC, Intel Xeon).", "r²SCAN+rVV10 elastic constants in VASP, 6 runs (98 to 103 atoms): 625 to 2,068 s each on 16 vCPUs (AMD EPYC, Intel Xeon).", "HSE06 levels in VASP, 4 runs (98 to 103 atoms): 84 to 130 s each on 16 vCPUs (AMD EPYC).", "r²SCAN optical spectrum in VASP, 4 runs (98 to 103 atoms): 345 to 433 s each on 16 vCPUs (AMD EPYC, Intel Xeon)."]}